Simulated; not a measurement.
{"formula": "La2CuO4", "space_group": "Cmce", "property": "band gap", "method": {"name": "HSE06, without phonons or spin–orbit coupling", "program": "dft", "known_error": "In our tests on nine magnetic oxides of copper, HSE06's gap was always wider than the measured one, by 1.4 eV on average."}, "notes": ["Whether the gap is direct is judged in the zone of the magnetic cell, which is 3 times as large as the crystal's primitive cell and folds its bands.", "Excitations within a partly filled d shell can absorb light far below this gap.", "The remaining notes are on the crystal's structure and ground state.", "A real form can lie above another if it is made at high pressure or temperature. DFT can also misrank two forms, as r²SCAN puts rutile above anatase, and hcp Co above bcc.", "r²SCAN can choose the wrong magnetic order, or give one to a crystal that really has none."], "caution": "The crystal's structure or ground state is in some doubt; see the notes after the results.", "structure": {"cell": {"a": 5.324, "b": 13.143, "c": 5.454}, "sites": [["La", "8f", 0, 0.1389, 0.4888], ["Cu", "4a", 0, 0, 0], ["O", "8e", 0.25, 0.4901, 0.25], ["O", "8f", 0, 0.1856, 0.0517]], "relaxed_in": "r²SCAN", "starting_structure": "a calculated one from the Materials Project"}, "values": {"band_gap_eV": 3.28, "gap_type": "indirect", "least_direct_gap_eV": 3.48, "sizes_of_the_largest_moments_within_atomic_spheres_μB": {"Cu": 0.68}}, "measured": ["Measured: ordered moment 0.6 μB (for Cu, neutron diffraction).", "Measured: ordered moment 0.5 μB (for Cu, approximate)."], "ground_state": {"method": "r²SCAN", "program": "dft", "energy_above_hull_meV_per_atom": 25, "band_gap_eV": 0.88, "magnetic_order": "antiferromagnetic"}, "notes_on_the_results": {"notes": ["The remaining notes are on the crystal's structure and ground state.", "The crystal's relaxation began in space group Cmc2_1 with 42 atoms in the primitive cell, and ended within 0.03 Å of the higher symmetry of space group Cmce.", "The crystal lies 25 meV per atom above another structure of this formula, one from the Materials Project in space group I4/mmm."]}, "run_times": {"this_property": ["HSE06 single point with band energies (42 atoms, 20 k-points, bands at 6 k-points, spin-polarised): 5.1 min on 32 vCPUs (Intel Xeon)."]}}